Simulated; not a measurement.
{"material": "amorphous CaMgSi₂O₆", "defect": "Ti in place of Mg", "method": "These results are calculated by density functional theory, in the hybrid HSE06 unless a key names another functional. The film is modelled by 6 periodic cells, with no surface, which were chosen from 8 for a low energy, a wide gap and few dangling bonds. First the learned potential PET-MAD-S 1.6 quenched them from the melt at about 70 K/ps, with springs to keep hot anions from pairing. r²SCAN then aged each by keeping whichever of over 100 local disturbances lowered it, and r²SCAN+rVV10 relaxed it to zero stress. Plain r²SCAN then relaxed its atoms once more. Each site is a random Mg atom of a cell. The film only relaxes about the defect, and isn't melted or annealed with it, so an impurity that was there during growth may be bonded otherwise. Our plane-wave PAW DFT code relaxed each charge at fixed volume and spin, first in r²SCAN (500 eV) from distorted starts and from the neighbouring charges' structures, and then in HSE06 (450 eV) from the best of those, at the k-point (¼, ¼, ¼), with Γ too for the band edges. Spin–orbit coupling and zero-point motion are left out. Charged cells have Kumagai and Oba's correction, and vertical levels that of Gake et al., both in our own code, with the film's dielectric constants from perturbation theory in r²SCAN, at Γ in one to three of its cells.", "known_error": "In our tests, mostly on vacancies, H and main-group guests in oxides and nitrides, a site's thermodynamic level in HSE06 moved by 0.05 eV in VASP at the same structures (root mean square), by 0.2 in a cell four times as large, and by 0.2 with 60% more starts, which moved a mean of six sites by 0.1. Most hardly moved, and a few by 1 eV or more. Those starts moved HSE06's vertical levels by 0.4 eV, and formation energies in both HSE06 and r²SCAN by 0.2, apart from two sites in Si₃N₄. Where we compared them, HSE06's gaps of such cells lay from about 1.5 eV under measured ones (SiO₂ and AlN) to about 1 over (Nb₂O₅), so whether a level near an edge is in a real film's gap isn't settled.", "check_against_measurements": "In HSE06, eleven vertical levels in amorphous oxides were 0.9 eV from measured absorption, photoemission and detrapping energies (root mean square), which misses our bar of 0.6, though an absorption also has the attraction that these leave out. The error in a change was 1.2 eV, against 2.1 for predicting none. HSE06's thermodynamic levels in two silicate glasses failed against redox potentials in melts: under 80% of pairs were in order, and changes were worse than predicting none. A melt compensates each charge and these cells don't, and the errors follow the defect's charge, by about 1 eV for each unit.", "warnings": ["Some of these results are doubtful; see the notes after them."], "definitions": "A level is the Fermi level at which two relaxed charges are equal in energy, whatever barrier lies between them. A vertical level keeps the atoms of its first charge, and has no attraction between electron and hole. Each method's edges are its own highest filled and lowest empty levels of the same cell with nothing added. They can be tail states, and they and the film's own traps can lie on the miscoordinated atoms that a fast quench leaves. U is the level at which a charge gains an electron less that at which it loses one. It is given only at sites where every carrier is on or beside the defect, and the spin on the Ti changes in both steps with no bond between anions made or broken, so its mean needn't be the difference of the mean levels. A carrier counts as spread if under about half of it lies in a sphere of 15 atoms' volume. So small a cell can't hold a shallow, hydrogen-like state. A state with no unpaired electron is spin-restricted. Each method has its own state of each charge, which is the lowest that it found, except that one with a spread carrier has to be 0.7 eV lower to count, and one with a carrier trapped elsewhere 0.5 eV. Charges that weren't tried can be lower, as the film itself can trap further carriers. A bond is any contact within 0.45 Å of the covalent radii's sum that no third atom bridges at over 80°. Formation energies have the Fermi level at the method's own valence edge, and exchange atoms with ω-Ti and hcp Mg. They leave out what the glass itself gained, where undoing the defect shows a gain. If the Ti held all the change, its formal valence would be the charge plus 2.", "charges_tried": ["+2", "+1", "0", "−1"], "sites": 6, "levels": [{"charges": "+2/+1", "above_valence_edge_in_hse06_ev": {"mean": 2.57, "standard_deviation": 0.11, "sites": 6}, "below_conduction_edge_in_hse06_ev": {"mean": 3.16, "standard_deviation": 0.12, "sites": 6}, "above_valence_edge_by_site_in_hse06_ev": [2.55, 2.62, 2.46, 2.78, 2.51, 2.5], "above_valence_edge_in_r2scan_ev": {"mean": 2.07, "standard_deviation": 0.13, "sites": 6}}, {"charges": "+1/0", "above_valence_edge_in_hse06_ev": {"mean": 4.4, "standard_deviation": 0.37, "sites": 6}, "below_conduction_edge_in_hse06_ev": {"mean": 1.33, "standard_deviation": 0.45, "sites": 6}, "above_valence_edge_by_site_in_hse06_ev": [4.1, 4.07, 4.05, 4.85, 4.69, 4.67], "above_valence_edge_in_r2scan_ev": {"mean": 3.61, "standard_deviation": 0.32, "sites": 6}}, {"charges": "0/−1", "above_valence_edge_in_hse06_ev": {"mean": 5.23, "standard_deviation": 0.58, "sites": 6}, "below_conduction_edge_in_hse06_ev": {"mean": 0.51, "standard_deviation": 0.51, "sites": 6}, "above_valence_edge_by_site_in_hse06_ev": [5.25, 6.31, 4.74, 4.97, 4.79, 5.3], "above_valence_edge_in_r2scan_ev": {"mean": 4.24, "standard_deviation": 0.53, "sites": 6}, "notes_on_hse06": ["At 1 of the 6 sites it lies above the conduction edge, so charge −1 is at best metastable."]}], "vertical_levels": [{"from_charge": "+2", "to_charge": "+1", "above_valence_edge_in_hse06_ev": {"mean": 4.19, "standard_deviation": 0.23, "sites": 6}, "below_conduction_edge_in_hse06_ev": {"mean": 1.54, "standard_deviation": 0.24, "sites": 6}, "above_valence_edge_by_site_in_hse06_ev": [4.09, 4.21, 4.54, 4.35, 4.09, 3.88]}, {"from_charge": "+1", "to_charge": "+2", "above_valence_edge_in_hse06_ev": {"mean": 0.89, "standard_deviation": 0.32, "sites": 6}, "below_conduction_edge_in_hse06_ev": {"mean": 4.85, "standard_deviation": 0.37, "sites": 6}, "above_valence_edge_by_site_in_hse06_ev": [0.98, 0.51, 0.47, 1.23, 1.03, 1.1]}, {"from_charge": "+1", "to_charge": "0", "above_valence_edge_in_hse06_ev": {"mean": 5.68, "standard_deviation": 0.16, "sites": 3}, "below_conduction_edge_in_hse06_ev": {"mean": 0.13, "standard_deviation": 0.13, "sites": 3}, "above_valence_edge_by_site_in_hse06_ev": [5.86, 5.61, 5.56, null, null, null], "notes_on_hse06": ["At 3 of the 6 sites there is no value, as a carrier lay away from the defect, the orbital nearest the gap wasn't the defect's, the changed state wasn't found on it, or a calculation failed. The mean leaves such sites out."]}, {"from_charge": "0", "to_charge": "+1", "above_valence_edge_in_hse06_ev": {"mean": 2.72, "standard_deviation": 0.33, "sites": 6}, "below_conduction_edge_in_hse06_ev": {"mean": 3.01, "standard_deviation": 0.38, "sites": 6}, "above_valence_edge_by_site_in_hse06_ev": [2.4, 2.54, 2.5, 3.15, 3.12, 2.63]}, {"from_charge": "−1", "to_charge": "0", "above_valence_edge_in_hse06_ev": {"mean": 2.89, "standard_deviation": 0.4, "sites": 6}, "below_conduction_edge_in_hse06_ev": {"mean": 2.84, "standard_deviation": 0.38, "sites": 6}, "above_valence_edge_by_site_in_hse06_ev": [3.12, 3.33, 2.93, 2.17, 3.03, 2.76]}], "u_by_charge_in_hse06_ev": {"+1": {"mean": 1.83, "standard_deviation": 0.34, "sites": 6}, "0": {"mean": 0.82, "standard_deviation": 0.8, "sites": 6}}, "states_in_hse06": [{"charge": "+2", "sites_where_it_is_the_lowest_of_the_charges_tried_somewhere_in_the_gap": 6, "sites_by_unpaired_electrons": {"0": 6}, "bonds_of_the_added_Ti": {"O": {"mean_number": 5.3, "mean_length_angstrom": 1.97}}, "formation_energy_in_r2scan_ev": {"mean": -3.86, "standard_deviation": 0.4, "sites": 6}}, {"charge": "+1", "sites_by_where_its_carriers_lie": {"on or beside the defect": 6}, "sites_where_it_is_the_lowest_of_the_charges_tried_somewhere_in_the_gap": 6, "sites_by_unpaired_electrons": {"1": 6}, "sites_by_element_with_most_spin": {"Ti": 6}, "spin_on_the_added_Ti_where_the_state_has_unpaired_electrons": {"mean": 0.9, "standard_deviation": 0.01, "sites": 6}, "bonds_of_the_added_Ti": {"O": {"mean_number": 5.0, "mean_length_angstrom": 2.03}}, "formation_energy_in_r2scan_ev": {"mean": -1.78, "standard_deviation": 0.31, "sites": 6}}, {"charge": "0", "sites_by_where_its_carriers_lie": {"on or beside the defect": 6}, "sites_where_it_is_the_lowest_of_the_charges_tried_somewhere_in_the_gap": 6, "sites_by_unpaired_electrons": {"2": 6}, "sites_by_element_with_most_spin": {"Ti": 6}, "spin_on_the_added_Ti_where_the_state_has_unpaired_electrons": {"mean": 1.71, "standard_deviation": 0.03, "sites": 6}, "bonds_of_the_added_Ti": {"O": {"mean_number": 5.0, "mean_length_angstrom": 2.17}, "Mg": {"mean_number": 0.2, "mean_length_angstrom": 3.36}}, "formation_energy_in_r2scan_ev": {"mean": 1.83, "standard_deviation": 0.13, "sites": 6}}, {"charge": "−1", "sites_by_where_its_carriers_lie": {"on or beside the defect": 6}, "sites_where_it_is_the_lowest_of_the_charges_tried_somewhere_in_the_gap": 5, "sites_by_unpaired_electrons": {"1": 6}, "sites_by_element_with_most_spin": {"Ti": 6}, "spin_on_the_added_Ti_where_the_state_has_unpaired_electrons": {"mean": 0.9, "standard_deviation": 0.03, "sites": 6}, "bonds_of_the_added_Ti": {"O": {"mean_number": 4.7, "mean_length_angstrom": 2.1}, "Si": {"mean_number": 0.7, "mean_length_angstrom": 2.53}}, "formation_energy_in_r2scan_ev": {"mean": 6.07, "standard_deviation": 0.45, "sites": 6}}], "film": {"cells": 6, "atoms_in_a_cell": {"Ca": 11, "Mg": 11, "O": 66, "Si": 22}, "atoms_of_all_its_cells_by_number_of_bonds_in_r2scan": {"Ca": {"4": 2, "5": 20, "6": 30, "7": 14}, "Mg": {"4": 31, "5": 33, "6": 2}, "O": {"2": 66, "3": 236, "4": 94}, "Si": {"4": 131, "5": 1}}, "density_in_r2scan_rvv10_g_per_cm3": 2.77, "static_dielectric_constant_in_r2scan": 7.65, "electronic_dielectric_constant_in_r2scan": 2.61, "gap_in_hse06_ev": 5.73, "gap_in_r2scan_ev": 4.63}, "notes_on_the_results": {"warnings": ["HSE06 often shares a hole between two O in silica, as at five of our six sites of Al there, where spin resonance finds it on one."]}, "run_times": ["a batch of r²SCAN relaxations in our DFT code, 115 runs (110 atoms): 14 to 1,531 s each on 16 vCPUs (AMD EPYC, Intel Xeon).", "a batch of r²SCAN single points in our DFT code, 6 runs (110 atoms): 9 to 22 s each on 16 vCPUs (AMD EPYC).", "a batch of HSE06 relaxations in our DFT code, 38 runs (110 atoms): 64 to 1,063 s each on 16 vCPUs (AMD EPYC).", "a batch of HSE06 single points in our DFT code, 12 runs (110 atoms): 25 to 1,131 s each on 16 vCPUs (AMD EPYC, Intel Xeon)."]}